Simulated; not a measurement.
{"formula": "C11H19NO", "space_group": "P-1", "property": "refractive index and optical absorption", "method": {"name": "r²SCAN+rVV10 by independent particles, moved to HSE06's gap, without excitons, local fields, phonons or spin–orbit coupling", "program": "dft", "known_error": "In our tests on three crystals of molecules or rare-gas atoms the refractive index was 6 to 9% too high, partly because their relaxed cells are denser than the measured ones."}, "notes": ["Local fields, which are strong in a molecule or a molecular ion, would lower the index most along its bonds, and can halve the birefringence, though they hardly changed a carbonate's.", "The onsets rest on HSE06's gap, which is too narrow in such crystals, and leave out excitons, which lower a real edge and so take back much of that error, or reverse it. In our two tests, that gap lay 0.3 and 0.4 eV above the measured edge of absorption.", "Coordinates of k are in the reciprocal axes of the conventional cell.", "The remaining notes are on the crystal's structure and ground state.", "In a crystal of molecules, the gap in r²SCAN+rVV10 was typically 35 to 45% narrower than by G₀W₀ in our tests."], "caution": "Some of these results are doubtful; see the notes after them.", "values": {"refractive_index_at_long_wavelengths": 1.66, "electronic_permittivity": 2.75, "refractive_index_at_589_nm": 1.69, "refractive_index_at_589_nm_by_polarisation": {"at 34° from c": 1.55, "at 53° from b": 1.63, "at 17° from a": 1.88}, "birefringence_at_long_wavelengths": 0.265, "birefringence_at_589_nm": 0.328, "abbe_number": 22, "onset_of_direct_absorption_at_1_per_μm_eV": 4.09, "onset_above_band_gap_eV": 0.1, "onset_of_direct_absorption_at_10_per_μm_eV": 4.13, "direct_absorption_at_589_nm_per_μm": 0, "efficiency_of_an_ideal_solar_cell_0.5_μm_thick_by_direct_absorption_percent": 0.0}, "structure": {"cell": {"a": 7.102, "b": 8.768, "c": 8.812, "alpha": 104.41, "beta": 91, "gamma": 99.17}, "sites": [["C", "2i", 0.0168, 0.0617, 0.3054], ["C", "2i", 0.0247, 0.7063, 0.4682], ["C", "2i", 0.0998, 0.2031, 0.4394], ["C", "2i", 0.191, 0.8187, 0.8518], ["C", "2i", 0.1878, 0.9397, 0.7535], ["C", "2i", 0.2215, 0.7502, 0.4901], ["C", "2i", 0.2241, 0.5792, 0.1277], ["C", "2i", 0.2723, 0.1063, 0.8537], ["C", "2i", 0.2923, 0.5315, 0.2718], ["C", "2i", 0.3086, 0.899, 0.6113], ["C", "2i", 0.4641, 0.4478, 0.2382], ["H", "2i", 0.0223, 0.954, 0.3467], ["H", "2i", 0.0411, 0.3969, 0.623], ["H", "2i", 0.1152, 0.0572, 0.2106], ["H", "2i", 0.1054, 0.8467, 0.9538], ["H", "2i", 0.1074, 0.6473, 0.1533], ["H", "2i", 0.1355, 0.6967, 0.7841], ["H", "2i", 0.1744, 0.4729, 0.0325], ["H", "2i", 0.1771, 0.4509, 0.307], ["H", "2i", 0.1903, 0.14, 0.9571], ["H", "2i", 0.2724, 0.1955, 0.7861], ["H", "2i", 0.337, 0.8213, 0.8945], ["H", "2i", 0.3242, 0.9976, 0.5538], ["H", "2i", 0.3416, 0.6526, 0.0872], ["H", "2i", 0.4198, 0.1096, 0.8943], ["H", "2i", 0.4256, 0.3399, 0.1429], ["H", "2i", 0.4529, 0.8879, 0.648], ["H", "2i", 0.4182, 0.4746, 0.7975], ["H", "2i", 0.487, 0.7074, 0.4361], ["H", "2i", 0.5127, 0.4138, 0.3412], ["O", "2i", 0.2772, 0.2322, 0.4655], ["N", "2i", 0.3448, 0.6714, 0.4041]], "relaxed_in": "r²SCAN+rVV10", "starting_structure": "a measured one from the Crystallography Open Database"}, "ground_state": {"method": "r²SCAN+rVV10", "program": "dft", "energy_above_hull_meV_per_atom": 83, "magnetic_order": "none"}, "notes_on_the_results": {"notes": ["Every transition is moved up by 0.80 eV, which makes the least direct gap 4.09 eV, as in HSE06. The band gap in HSE06 is 3.99 eV, and without phonons nothing is absorbed between the two.", "The transition across r²SCAN+rVV10's least direct gap, at the zone-boundary point k = (0.5, 0, −0.5), is forbidden or nearly so: its Kane energy 2|p|²/m is under 0.01 eV. The first transition at that point whose mean Kane energy is 1 eV or more lies 0.14 eV higher. But absorption is strong just above that gap, so the transition across the least direct gap doesn't describe the edge.", "Some polarisation reaches 1 per μm at 4.09 eV, but from 5.29 to 5.92 eV none does, and only at 6.39 eV do they all. The first polarisation lies at 18° from a and the last at 33° from c, 89° apart. In between, the strongest absorption falls back to 0.00 per μm, at 5.43 eV.", "Up to 11 eV, the mean ε₂, smoothed by 0.1 eV, has peaks of 3.3 at 4.7 eV and 0.87 at 6.9 eV.", "A weaker band lies below the main absorption, and the onset at 1 per μm may be either's.", "The remaining notes are on the crystal's structure and ground state.", "Its volume ends 7% smaller than in the measured structure from which it began. The calculation leaves out thermal and zero-point expansion."]}, "run_times": {"this_property": ["HSE06 single point with band energies (64 atoms, 12 k-points, bands at 6 k-points): 25 s on 16 vCPUs (Intel Xeon).", "r²SCAN+rVV10 single point with independent-particle optics (64 atoms, 36 k-points, 213 bands, k·p interpolation between the k-points): 51 s on 16 vCPUs (Intel Xeon).", "r²SCAN+rVV10 single point with independent-particle optics (64 atoms, 36 k-points, 1 k-point for the optics, 85 empty bands): 16 s on 16 vCPUs (AMD EPYC).", "Together these used 25 vCPU-minutes."]}}